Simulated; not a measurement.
{"formula": "BaTeO3", "space_group": "P2_1/m", "property": "point defect", "of": {"defect": "Te vacancy"}, "method": {"name": "r²SCAN supercell at one k-point, searched from several starting structures in PBEsol, corrected for its size, and set against HSE06's band edges", "program": "VASP 6.6.1, with our DFT code for the band edges and the permittivity, and pydefect 0.10.1 for the correction", "known_error": "This sort of defect wasn't checked systematically, but donors' levels deeper than 0.1 eV were 0.4 eV from measured ones on average, and anion vacancies' 0.6 eV; formation energies were 0.5 eV off for Schottky and Frenkel pairs, nearly all in halides, and a like calculation of neutral oxygen vacancies was 0.8 eV off."}, "notes": ["Charges from +4 to −4 were calculated, in a supercell of 60 atoms whose images lie 11.2 Å apart. There, at one mean-value k-point, away from Γ, VASP relaxed 56 defect structures with PBEsol, and then, with r²SCAN, the best at each charge that the defect held. A relaxation stops, often at its first step in the second functional, once it is predicted to gain under 4 meV more in the first or 8 meV in the second, and that gain is counted. One that runs out of steps may have up to 50 meV left. The size correction (after Kumagai and Oba) uses a static permittivity of 8.9 to 19.6 by axis.", "Each charge's spin was chosen at a k-point that splits degenerate levels, and in PBEsol unless another came close there, so a higher one may be the true one. Only the nearest neighbours are listed, so longer bonds may be left out.", "The remaining notes are on the crystal's structure and ground state.", "The gap in r²SCAN is typically 20 to 30% too narrow, by our tests."], "caution": "Some of these results are doubtful; see the notes after them.", "structure": {"cell": {"a": 4.638, "b": 5.937, "c": 7.102, "beta": 106.33}, "sites": [["Ba", "2e", 0.1608, 0.25, 0.3107], ["Te", "2e", 0.4292, 0.25, 0.8505], ["O", "2e", 0.8453, 0.25, 0.8872], ["O", "4f", 0.3223, 0.0123, 0.672]], "relaxed_in": "r²SCAN", "starting_structure": "a measured one from the Crystallography Open Database"}, "values": {"stable_charges": null, "transition_levels": null, "formation_energy_with_fermi_level_at_valence_band_top_eV": null, "formation_energy_with_fermi_level_in_mid_gap_eV": null}, "ground_state": {"method": "r²SCAN", "program": "our DFT code", "energy_above_hull_meV_per_atom": 0, "magnetic_order": "none"}, "notes_on_the_results": {"notes": ["The band edges are HSE06's, by our DFT code, 3.9 eV apart. Aligned by the mean electrostatic potential, HSE06's valence-band top lies 0.53 eV below r²SCAN's, and its conduction-band bottom 0.23 eV above r²SCAN's, whose gap is 3.13 eV with the supercell's settings. These values leave out spin–orbit coupling, which hardly changes the ground state's gap. Unless it is said below, a deep level stays put while those edges move, so its depth changes by that edge's shift.", "The defect's levels aren't settled, since at a charge of +4 and −4 the whole cell rearranged. Started from the same rearrangement, the perfect supercell gains nothing that matters in PBEsol, so the rearrangement is the defect's own, and reaches too far for this cell.", "The study goes on without counting those runs of the defect, so none of the numbers below is settled. As the Fermi level rises through the gap, the defect's charge goes from +2 to +1, then 0, then −1, then −2, then −4. (+2/+1) lies 0.91 eV above the valence-band top and 2.99 eV below the conduction-band bottom. (+1/0) lies 2.13 eV above the valence-band top and 1.77 eV below the conduction-band bottom. (0/−1) lies 2.23 eV above the valence-band top and 1.67 eV below the conduction-band bottom. (−1/−2) lies 2.41 eV above the valence-band top and 1.48 eV below the conduction-band bottom. (−2/−4) lies 3.23 eV above the valence-band top and 0.66 eV below the conduction-band bottom. It takes more than one electron at once, but there the charge −3 lies 0.07 eV higher, so near that a negative U isn't shown.", "At a charge of −4, one O atom nearby moves 1.1 Å away from the site, and then has 1 Te at 1.92 Å and 1 Ba at 2.70 Å, while one other O atom moves 1.1 Å. At a charge of −2, its 3 nearest O (at first 1.87 Å away) move by up to 0.9 Å outwards and 0.4 Å inwards, and two O have formed a bond of 1.49 Å. At a charge of −1, with one unpaired electron and 94% of the atoms' spin on two O, one O atom nearby moves 1.3 Å towards the site, and then has 1 O at 1.36 Å, while one other O atom moves 1.0 Å away from the site. At a charge of 0, with two unpaired electrons and 84% of the atoms' spin on four O, one O atom nearby moves 1.2 Å towards the site, and then has 1 O at 1.35 Å, while one other O atom moves 1.0 Å away from the site. At a charge of +1, with one unpaired electron and 98% of the atoms' spin on two O, one O atom nearby moves 1.4 Å away from the site, and then has 1 Te at 1.81 Å and 1 Ba at 2.68 Å, while one other O atom moves 1.3 Å towards the site, and two O have formed a bond of 1.35 Å.", "Formation energy, not settled: 3.94 eV with the Fermi level in mid-gap (1.09 eV at the valence-band top and −0.35 eV at the conduction-band bottom), under the conditions of growth that favour the defect most, with a chemical potential, counted from the element at 0 K, of −1.26 eV for Te, in equilibrium with solid Ba₃Te₂O₉ from the Materials Project. Under the conditions that favour it least, it costs 1.26 eV more. Where the energy is below zero, the defect would form until it had moved the Fermi level.", "At a charge of 0 the defect can capture a hole from the valence-band top, which frees 2.13 eV. Its luminescence isn't settled, since its levels aren't, so these numbers are only for information. The atoms then move, by 5.7 amu^½ Å in mass-weighted distance, and give 1.58 eV to phonons, so the emission peaks at 0.54 eV. Of that relaxation, 0.32 eV is the correction for the cell's size, mostly for the ions' polarisation beyond it. The motion and its forces are only those within the cell. By the forces that set off that motion, the phonons' mean energy is 35 meV, and so the Huang–Rhys factor is 45. That makes the band 0.56 eV wide at half its height in the cold, and 0.72 eV at 300 K. The two states' parabolas cross 0.05 eV up, which is the classical barrier to capture without light. Any error in HSE06's gap passes into these energies.", "At a charge of +4, +3 and −4 at least one starting structure didn't settle, or rearranged the whole cell, and is left out. At a charge of −2 or above, the vacancy's holes can bond the anions around it in many ways. So further starting structures brought those anions together, or moved one towards the empty site. The most promising new structures, if any, were also relaxed in r²SCAN, and count where it finds them clearly lower. A still lower one isn't ruled out.", "These further numbers aren't settled. States at a charge of +4 and −4 aren't counted, since the whole cell rearranged. If they are counted, then by r²SCAN's own states, at +4, +3, +2, +1, 0, −1, −2, −3 and −4, (+4/+2) lies 0.64 eV above the valence-band top, and (−2/−4) lies 1.11 eV below the conduction-band bottom."]}, "run_times": {"this_property": ["Our DFT code, r²SCAN single point (10 atoms, 48 k-points): 10 s on 4 vCPUs (Intel Xeon 6975P-C).", "Our DFT code, HSE06 single point with band energies (10 atoms, 36 k-points, bands at 4 k-points): 57 s on 16 vCPUs (AMD EPYC).", "Our DFT code, r²SCAN single point with band energies (10 atoms, 108 k-points, bands at 4 k-points): 12 s on 4 vCPUs (AMD EPYC).", "Our DFT code, r²SCAN DFPT Γ-point phonons, permittivity and Born charges with their ground state (10 atoms, 48 k-points, further k-points of its own for the field's response): 4.5 min on 4 vCPUs (AMD EPYC 7R43).", "Our DFT code, r²SCAN DFPT Γ-point phonons with their ground state (10 atoms, 200 k-points): 18 s on 16 vCPUs (AMD EPYC 9R45).", "pydefect, finite-size charge corrections, 59 runs: 2 to 5 s each on 4 vCPUs, summing to 2.4 min.", "Its runs, timed or not, include those on the perfect crystal, and any on an element, but not those behind its hull of competing phases."]}}